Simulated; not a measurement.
{"formula": "SrMg2AuGe", "space_group": "I4mm", "property": "electric field gradients and quadrupole couplings", "method": {"name": "r²SCAN", "program": "dft", "known_error": "These runs use's own PAW data, which differ from the ground state's."}, "notes": ["The gradients are for atoms at rest. Vzz is the tensor's principal value of largest size. A coupling is the size of eQVzz/h, for the isotope's tabulated quadrupole moment Q (Stone, IAEA, INDC(NDS)-0833, 2021).", "Spin–orbit coupling is left out, which can move the gradients at and beside Au. In our tests it moved some heavy elements' by next to nothing, and Bi's in Bi₂Se₃ by over half."], "caution": "Some of these results are doubtful; see the notes after them.", "structure": {"cell": {"a": 4.454, "c": 11.754}, "sites": [["Sr", "2a", 0, 0, 0], ["Mg", "4b", 0, 0.5, 0.2413], ["Au", "2a", 0, 0, 0.3813], ["Ge", "2a", 0, 0, 0.6035]], "relaxed_in": "r²SCAN", "starting_structure": "a calculated one from the Open Quantum Materials Database"}, "values": {"sites": {"Sr": {"Vzz_1e21_V_per_m2": 4.95, "asymmetry": 0.0, "isotope": "87Sr", "quadrupole_coupling_size_MHz": 36.5, "highest_NQR_line_MHz": 6.09}, "Mg": {"Vzz_1e21_V_per_m2": -0.23, "asymmetry": 0.88, "isotope": "25Mg", "quadrupole_coupling_size_MHz": 1.12, "highest_NQR_line_MHz": 0.303}, "Au": {"Vzz_1e21_V_per_m2": -20.9, "asymmetry": 0.0, "Vzz_axis": "along c (towards a neighbouring Ge)", "isotope": "197Au", "quadrupole_coupling_size_MHz": 277, "highest_NQR_line_MHz": 138}, "Ge": {"Vzz_1e21_V_per_m2": 7.38, "asymmetry": 0.0, "isotope": "73Ge", "quadrupole_coupling_size_MHz": 35.0, "highest_NQR_line_MHz": 5.83}}}, "ground_state": {"method": "r²SCAN", "program": "dft", "energy_above_hull_meV_per_atom": 8, "magnetic_order": "none"}, "notes_on_the_results": {"notes": ["By Löwdin's projections in the DFT code, Au's d orbitals hold 9.75 electrons, and dxy + dx²−y² − (dxz + dyz)/2 − dz² is +0.04, with z along the axis of Vzz. These counts move charge from anions to cations, so they compare only between sites with like neighbours, and to about 0.03 electron. A positive imbalance makes Vzz more positive, but uneven p orbitals, which aren't counted, often outweigh it.", "The gradient at Au is less sure than the known error says. Those of linear gold(I) were 11 to 38% too small, and those of square-planar gold(III) up to 1.9 mm/s off, most of all where the measured one is near zero.", "At Sr, Mg and Ge, a coarser mesh of k-points may change the gradient by up to a quarter, or by 0.04 × 10²¹ V/m² where it is small.", "Where the asymmetry is near 1, Vzz's sign and axis say little."]}, "run_times": {"this_property": ["r²SCAN single point with electric field gradients (5 atoms, 3,888 k-points): 60 s on 4 vCPUs (Intel Xeon).", "r²SCAN single point with electric field gradients on a coarser k-mesh as a check (5 atoms, 1,600 k-points): 23 s on 4 vCPUs (Intel Xeon).", "r²SCAN single point (5 atoms, 864 k-points): 22 s on 4 vCPUs (AMD EPYC).", "Together these used 7.0 vCPU-minutes."]}}